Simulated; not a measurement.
{"film": "amorphous InGaZnO₄", "gas": "Ar", "method": "Plane-wave PAW DFT in VASP 6.6.1, at Γ, in fixed periodic cells with one neutral molecule or atom of the gas. The learned potential PET-MAD-S 1.6, with D3, proposed the sites and paths, and chose the optimiser's steps. Any structure here was then relaxed on r²SCAN+rVV10's own forces, with a cutoff of 400 eV and VASP's standard PAW datasets for most non-metals. Those settings also gave the vibrations, and leave multiple bonds such as N₂'s about 1% too long. Energies are single points at those structures, with more accurate datasets and a cutoff of 600 eV, in r²SCAN+rVV10, rev-vdW-DF2, PBE0-D3(BJ) and r²SCAN. The last lacks long-range dispersion, and any of them may prefer another site or path than the first's. Spin is assumed to be absent. Energies have no zero-point or thermal term, unless they say so.", "cells": "The film is modelled by 6 periodic cells, with no surface, which were chosen from 8 for a low energy and a wide gap. First the learned potential PET-MAD-S 1.6 quenched them from the melt at a median of about 60 K/ps, with springs to keep hot anions from pairing. r²SCAN, in an earlier build of our DFT code, then aged each by keeping whichever of over 100 local disturbances lowered it, and r²SCAN+rVV10 relaxed it to zero stress. This case tried 5 of them, with their atoms relaxed again in VASP.", "check_against_measurements": "This case has no verdict of its own. r²SCAN+rVV10's medians, with zero-point energy, were compared with measurements by marks that were set beforehand. For He, Ne, H₂, O₂, Ar and N₂ in plain, melt-quenched amorphous SiO₂ they're 0.07 eV from silica glass's heats of solution on average, and five bind too strongly. That passes the mark of 0.1 eV, but is 64% of their mean size, so it shows little more than that they're small. SiO₂ of ordinary density that was built by bond switching does the same.", "known_errors": "These are in r²SCAN+rVV10, with percentages of the values' mean size. A case's cells scatter by 0.12 eV (33%) on average, as a standard deviation, so a median of five is itself rough. In cells of 22 films, nearly all of light elements, eight k-points, relaxing at the final settings, or single points in a second code (our DFT code) each moved the value by at most 0.006 eV (under 2%) on average, as did eight copies of the cell with one molecule, in the learned potential. A harder search from another seed found a site more than 0.05 eV lower in 1 of 30 cells, by 0.38 eV (57% of that one).", "film_alone": {"atoms_in_a_cell": {"Ga": 15, "In": 15, "O": 60, "Zn": 15}, "density_g_per_cm3": 6.11, "median_gap_at_Γ_eV": {"r²SCAN+rVV10": 1.43, "rev-vdW-DF2": 0.98, "PBE0-D3(BJ)": 3.34, "r²SCAN": 1.48}}, "definitions": "A cell's energy of solution is that of moving one molecule or atom from the vacuum to the lowest site found in that cell, and is negative where it binds. The gas has to stay whole, with no new covalent bond, though it may bind to a metal's ion, and H₂O, NH₃, HF and H₂ to any cation. The potential relaxed it from dozens of starts in each cell, and r²SCAN+rVV10 from the lowest few of those. A real film also has rare sites that cells so small lack, which could hold the first of a gas more tightly. The gas's vibrations are harmonic, with the film held. One whose force constant is negative or under 0.05 eV/Å² is listed as soft, and is raised to that wherever it's used. The film's strain energy is that of its atoms as they stand, with the gas taken away, minus the relaxed film's. Two of the film's atoms count as bonded up to 0.33 Å beyond their covalent radii's sum, but not a metal to a metal, Si or Ge, nor two cations that only share an edge. A bond is listed as broken or made only if their distance also changes by more than 0.5 Å.", "cells_with_a_value": 5, "median_energy_of_solution_eV": {"r²SCAN+rVV10": 1.28, "rev-vdW-DF2": 1.51, "PBE0-D3(BJ)": 1.41, "r²SCAN": 1.63}, "methods_with_dispersion_agree": {"on_the_sign": true, "spread_eV": 0.23, "as_a_percent_of_r²SCAN+rVV10's": 18}, "r²SCAN+rVV10's_median_with_the_gas's_zero-point_energy_eV": 1.32, "by_cell": {"cell 1": {"energy_above_the_free_gas_eV": {"r²SCAN+rVV10": 1.33, "rev-vdW-DF2": 1.66, "PBE0-D3(BJ)": 1.41, "r²SCAN": 1.65}, "r²SCAN+rVV10": {"zero-point_energy_above_the_free_gas's_eV": 0.03, "gas's_wavenumbers_per_cm": [110, 180, 210], "nearest_contacts_Å": "Ar···O 2.69, Ar···O 2.70, Ar···O 2.84, Ar···O 2.90, Ar···In 2.94, Ar···O 2.94", "gas's_Bader_charge": -0.02, "from_its_centre_to_the_untouched_film's_nearest_atom_Å": 1.12, "film's_largest_move_Å": "In 1.88", "film's_strain_energy_eV": 0.8, "part_of_that_which_stays_once_the_film_is_relaxed_without_the_gas_eV": 0.46, "film's_bonds_changed": {"broken": {"Ga–O": 1, "In–O": 4, "Zn–O": 1}, "made": {"In–O": 4, "Zn–O": 2}}, "film's_atoms_within_4_Å_of_that_centre": "O 1.35 1.56 -1.72; O 1.02 -2.40 -0.68; O -2.11 0.53 1.81; O -2.79 -0.44 -0.64; In -0.62 2.20 1.84; O 1.87 -0.67 2.17; Ga -2.52 -1.15 1.08; O -1.71 2.47 0.07; O 1.45 2.56 1.00; O -1.30 -2.30 1.75; In 2.20 -0.29 -2.27; In 2.55 -2.02 0.74; Zn 2.33 1.19 2.13; Ga -3.15 1.34 -0.09; O -1.44 1.12 -3.07; Ga 0.17 -2.78 -2.26; Ga 0.09 2.09 -2.96; Ga 2.26 2.76 -0.69; O 0.69 -1.25 -3.36; O -1.65 -2.32 -2.35; O 3.56 -0.84 -0.75; In -0.37 -3.69 0.54; O 0.83 1.79 3.44"}}, "cell 2": {"energy_above_the_free_gas_eV": {"r²SCAN+rVV10": 1.61, "rev-vdW-DF2": 1.9, "PBE0-D3(BJ)": 1.7, "r²SCAN": 1.94}, "r²SCAN+rVV10": {"zero-point_energy_above_the_free_gas's_eV": 0.03, "gas's_wavenumbers_per_cm": [130, 170, 250], "nearest_contacts_Å": "Ar···O 2.70, Ar···O 2.71, Ar···O 2.71, Ar···Zn 2.76, Ar···Zn 2.78, Ar···Zn 2.86", "gas's_Bader_charge": -0.03, "from_its_centre_to_the_untouched_film's_nearest_atom_Å": 2.1, "film's_largest_move_Å": "Zn 0.92", "film's_strain_energy_eV": 0.86, "part_of_that_which_stays_once_the_film_is_relaxed_without_the_gas_eV": 0.07, "film's_bonds_changed": {"broken": {"In–O": 2, "Zn–O": 1}, "made": {"In–O": 1, "Zn–O": 1}}, "film's_atoms_within_4_Å_of_that_centre": "O 0.39 -2.20 -1.53; O 2.30 1.40 0.22; O -0.59 2.14 1.55; Zn -0.05 -2.75 0.25; Zn 0.84 2.62 0.45; Zn 1.98 -1.09 -1.74; O 1.20 0.13 2.59; O -2.76 0.13 -0.92; O -1.65 -2.18 1.08; Zn -2.78 -0.03 1.01; In -1.61 -1.24 -2.16; O 0.30 2.67 -1.47; Ga 0.81 1.52 -2.80; Ga -0.32 1.10 3.10; O -0.59 0.37 -3.24; O -1.89 0.04 2.72; Ga 2.88 0.71 1.83; O 2.29 0.47 -2.69; O 1.41 -2.90 1.71; O 3.43 -1.53 -0.49; Zn -1.45 -2.01 2.90"}}, "cell 3": {"energy_above_the_free_gas_eV": {"r²SCAN+rVV10": 0.49, "rev-vdW-DF2": 0.6, "PBE0-D3(BJ)": 0.71, "r²SCAN": 0.83}, "r²SCAN+rVV10": {"zero-point_energy_above_the_free_gas's_eV": 0.03, "gas's_wavenumbers_per_cm": [110, 150, 170], "nearest_contacts_Å": "Ar···Zn 2.83, Ar···O 2.87, Ar···Ga 2.91, Ar···O 2.92, Ar···O 2.94, Ar···O 3.01", "gas's_Bader_charge": -0.03, "from_its_centre_to_the_untouched_film's_nearest_atom_Å": 2.29, "film's_largest_move_Å": "O 2.09", "film's_strain_energy_eV": 0.39, "part_of_that_which_stays_once_the_film_is_relaxed_without_the_gas_eV": 0.29, "film's_bonds_changed": {"broken": {"Ga–O": 2, "Zn–O": 1}, "made": {"Ga–O": 2, "In–O": 1}}, "film's_atoms_within_4_Å_of_that_centre": "Zn -1.08 -1.22 -2.32; O -2.47 0.38 1.42; Ga 2.47 -1.44 0.53; O 0.54 -0.09 -2.86; O 1.11 2.67 -0.52; O -1.67 -2.04 1.45; Zn 0.87 1.79 -2.34; O 0.01 1.19 2.85; O 2.11 -0.57 2.24; Ga -0.49 -3.12 0.53; In 0.25 2.88 1.54; In -1.34 -0.45 2.99; O -0.63 -2.97 -1.34; O 3.31 0.21 -0.29; O 1.30 -2.91 0.96; O -2.76 -1.37 -1.32; Ga -3.13 -1.11 0.49; Zn 2.76 1.93 0.41; O -1.38 3.25 0.32; O 2.41 -2.21 -1.41; Ga 1.98 -1.27 -3.02; O 2.30 2.35 2.23"}}, "cell 4": {"energy_above_the_free_gas_eV": {"r²SCAN+rVV10": 1.28, "rev-vdW-DF2": 1.48, "PBE0-D3(BJ)": 1.43, "r²SCAN": 1.63}, "r²SCAN+rVV10": {"zero-point_energy_above_the_free_gas's_eV": 0.04, "gas's_wavenumbers_per_cm": [130, 210, 240], "nearest_contacts_Å": "Ar···O 2.67, Ar···Zn 2.78, Ar···O 2.78, Ar···O 2.79, Ar···O 2.83, Ar···In 2.83", "gas's_Bader_charge": -0.03, "from_its_centre_to_the_untouched_film's_nearest_atom_Å": 1.24, "film's_largest_move_Å": "O 1.48", "film's_strain_energy_eV": 0.42, "part_of_that_which_stays_once_the_film_is_relaxed_without_the_gas_eV": 0.06, "film's_bonds_changed": {"broken": {"Ga–O": 1, "In–O": 2, "Zn–O": 2}, "made": {"Ga–O": 3, "In–O": 1, "Zn–O": 1}}, "film's_atoms_within_4_Å_of_that_centre": "O 1.74 1.84 -0.85; Zn -1.78 -2.08 0.48; O -2.72 -0.55 -0.19; O -0.59 -1.63 2.18; O 2.14 -1.70 0.74; In 1.32 -2.00 -1.50; O -1.39 2.39 0.64; O -0.48 -2.70 -0.83; In 0.63 2.66 0.95; In -2.27 1.52 -1.04; Zn 2.83 0.13 1.15; O -0.28 1.13 2.89; Ga 1.68 0.90 -2.50; O 0.34 0.00 -3.34; O -0.63 2.39 -2.31; O 2.74 -0.59 -2.07; O 2.28 1.76 1.98; Ga 1.31 -2.26 2.48; Ga -1.44 -0.36 3.38; O -2.57 0.34 -2.73; Ga 1.42 1.02 3.50; O 2.20 -0.64 3.18"}}, "cell 5": {"energy_above_the_free_gas_eV": {"r²SCAN+rVV10": 1.25, "rev-vdW-DF2": 1.51, "PBE0-D3(BJ)": 1.39, "r²SCAN": 1.58}, "r²SCAN+rVV10": {"zero-point_energy_above_the_free_gas's_eV": 0.03, "gas's_wavenumbers_per_cm": [120, 180, 220], "nearest_contacts_Å": "Ar···Zn 2.49, Ar···O 2.75, Ar···O 2.79, Ar···O 2.82, Ar···O 2.86, Ar···O 2.87", "gas's_Bader_charge": -0.02, "from_its_centre_to_the_untouched_film's_nearest_atom_Å": 2.09, "film's_largest_move_Å": "Zn 0.92", "film's_strain_energy_eV": 0.58, "film's_bonds_changed": {"broken": {"Zn–O": 1}}, "film's_atoms_within_4_Å_of_that_centre": "Zn 1.82 0.61 -1.57; O -2.54 -0.84 -0.63; O 0.46 -2.70 0.55; O 2.40 1.48 0.09; O -0.88 2.62 -0.75; O 0.99 -0.55 2.64; In -1.60 -2.39 0.39; In -2.22 1.18 -1.72; In 1.83 1.32 2.21; O -0.29 1.81 2.58; O -0.79 0.50 -3.04; O -2.16 -1.22 2.18; Zn -0.79 -0.17 3.24; Ga 1.41 -2.22 2.11; In -1.62 2.69 1.24; O 3.14 -1.01 -0.79; O 0.38 -2.51 -2.30; O -3.18 1.69 0.16; Ga -0.16 -1.20 -3.48; O 1.77 -0.25 -3.27; In -3.61 0.00 1.23; Zn 2.30 -2.09 -2.21; O 1.63 2.45 -2.42"}}}, "run_times": ["r²SCAN+rVV10 relaxation and vibrations of the free gas, in VASP (1 atoms): 98 s on 16 vCPUs (Intel Xeon).", "single points in r²SCAN+rVV10, then rev-vdW-DF2, then r²SCAN, then PBE0-D3(BJ), in VASP, 16 runs (1 to 106 atoms): 177 to 20,476 s each on 16 vCPUs (AMD EPYC).", "r²SCAN+rVV10 relaxation of the film alone, in VASP, 15 runs (105 atoms): 602 to 9,037 s each on 16 vCPUs (AMD EPYC, Intel Xeon).", "the search for sites and paths with the learned potential PET-MAD-S 1.6, 5 runs (106 atoms): 6,606 to 11,903 s each on 16 vCPUs (AMD EPYC, Intel Xeon).", "r²SCAN+rVV10 relaxation of the gas at a site, in VASP, 11 runs (106 atoms): 535 to 2,950 s each on 16 vCPUs (AMD EPYC, Intel Xeon).", "r²SCAN+rVV10 search for the saddle at a top, in VASP, 40 runs (106 atoms): 973 to 24,436 s each on 16 vCPUs (AMD EPYC, Intel Xeon).", "r²SCAN+rVV10 relaxations from both sides of the highest top, in VASP, 5 runs (106 atoms): 4,327 to 7,979 s each on 16 vCPUs (AMD EPYC, Intel Xeon).", "single points in r²SCAN+rVV10, in VASP, 10 runs (105 atoms): 977 to 2,839 s each on 16 vCPUs (AMD EPYC, Intel Xeon).", "r²SCAN+rVV10 vibrations of the gas in the held film, in VASP, 10 runs (106 atoms): 1,126 to 1,842 s each on 16 vCPUs (AMD EPYC, Intel Xeon).", "r²SCAN+rVV10 second search for a saddle, with the electrons converged to 1e-7 eV, in VASP, 6 runs (106 atoms): 3,072 to 11,430 s each on 16 vCPUs (AMD EPYC, Intel Xeon)."]}